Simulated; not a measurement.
{"material": "LuIr", "space_group": "Pm-3m (221)", "method": "Plane-wave PAW DFT in our DFT code, on a perfect, fully ordered crystal, which may really be disordered, or stable only at another pressure or temperature. The main method, r²SCAN, relaxed it at 0 K within its space group, and searched its primitive cell for a lower electronic or magnetic state. Its Fermi surface is in r²SCAN, PBEsol, LAK (the meta-GGA of Lebeda, Aschebrock and Kümmel), HSE06 and r²SCAN with spin–orbit coupling, all from that structure and any moments, with no further search. Spin–orbit coupling is left out unless it's named. The interpolated bands were cut into sheets at a row of energies, for a thermal mean at 295 K, and Chambers's formula was summed over the electrons' semiclassical orbits on them, without magnetic breakdown. Except in any section on phonons, the scattering isn't calculated. Every state is assumed to have either the same mean free path λ or the same relaxation time, whose size then cancels from the weak-field Hall coefficient. In r²SCAN, PBEsol, LAK, HSE06 and r²SCAN with spin–orbit coupling the sheets are the program's coarser ones, since the run with the usual ones failed. The Hall tensors for assumed scattering in r²SCAN, PBEsol, LAK, HSE06 and r²SCAN with spin–orbit coupling, at 295 K, and any bands' parts of them, come instead from further runs, in which our own code summed the weak-field limit of Chambers's formula over the sheets' triangles, with no orbits. Those sheets were cut at the usual accuracy. In r²SCAN, PBEsol and LAK that sum took a denser row of energies, since its terms change sharply with energy.", "definitions": "The Hall tensor R is that of E = (R B) × J, and is negative for electrons. Its mean is a third of its trace. The Hall density is 1/|eR|, from that mean, and counts the carriers only for a single round pocket. ρλ is the resistivity times an equal path, and its mean is that of the mean conductivity. The Hall mobility is the size of the mean R over the mean resistivity, so in an anisotropic metal it mixes directions. It's left out where the anisotropy is extreme, or puts it above the mobility for every choice of axes. The ballistic conductance is per area of the named plane. x lies along a, y in the plane of a and b, and z at right angles to both.", "tests": "Our tests, as shares of a Hall tensor's largest component (or of 0.5e-10 m³/C, if that is more), for assumed scattering: in the main method, finer meshes and sheets moved about 4,000 metals' tensors at 0 K by a median 0.3%, about one in 100 by over 10%, and the worst by 56%. Our own sum over the triangles stands in for the orbits where the usual sheets failed, where ρλ differs over tenfold between directions, or where the tensors at 0 and 295 K lie very far apart. In PBEsol, VASP with BoltzTraP2 repeated 131 cells of up to 8 atoms within a median 2.5% for equal paths and 5% for equal times, though a tenth were over about 20% off, and the worst 73%. The finer settings moved the mean transverse magnetoresistance at 100 T nm by a median 0.3% of itself and up to 20%, where it's over 0.001%. HSE06's k-mesh is twice as coarse as the others', and neither it nor the phonons' meshes were tested.", "lab_check": "Our Hall coefficients missed their lab check, which was fixed beforehand for equal paths. In 15 nonmagnetic compounds at room temperature, two of them silicides and none an aluminide, the main method's differed from the measured ones by a median 59%, with one sign wrong, and 5 of 14 elements' signs were wrong too. For equal times the compounds' differed by 57%, with no sign wrong. With the phonons' own scattering they differed by 39%, with no sign wrong, in the 14 that gave a value. Most of the measurements are of films or were read off figures, and three doubtful ones were left out. Other studies of three of our worst misses, which we looked for only afterwards, differ from those used by up to tenfold and lie nearer to ours, so these figures may overstate our errors up to twofold.", "series": ["The Ir–Lu system: Hall coefficients", "Crystals in Pm-3m with 1 Ir and 1 X in the primitive cell: Hall coefficients", "Crystals in Pm-3m with 1 Lu and 1 X in the primitive cell: Hall coefficients"], "doubts": ["Some of these results are doubtful; see the notes after them."], "with_the_phonons'_scattering": {"method": "The linearised Boltzmann equation was solved at 295 K, at each functional's own 0 K lattice and without spin–orbit coupling, with harmonic phonons and their couplings from density-functional perturbation theory. It leaves out thermal expansion, anharmonicity, defects and all other scattering. The mean free path is ρλ over the resistivity, averaged over three axes.", "doubts": ["Some of these results are doubtful; see the notes after them."], "by_method": {"r²SCAN": {"Hall_coefficient_1e-10_m3_C": 6.45, "resistivity_uohm_cm": 3.42, "mean_free_path_nm": 56.7, "Hall_mobility_cm2_V_s": 190.0, "cell_lengths_A": [3.335, 3.335, 3.335]}, "PBEsol": {"Hall_coefficient_1e-10_m3_C": 6.08, "resistivity_uohm_cm": 3.88, "mean_free_path_nm": 47.1, "Hall_mobility_cm2_V_s": 160.0, "cell_lengths_A": [3.312, 3.312, 3.312]}, "RPBE": {"Hall_coefficient_1e-10_m3_C": 4.65, "resistivity_uohm_cm": 3.77, "mean_free_path_nm": 48.9, "Hall_mobility_cm2_V_s": 120.0, "cell_lengths_A": [3.387, 3.387, 3.387]}}, "the_resistivity's_lab_check": "This method missed its lab check. At room temperature the main method differed from the measured phonon-limited resistivities of 10 compounds by a factor of 1.6 on average (7 too low). Studies of one compound can differ by 70%. It differed from 16 less certain values, most of which include defects' resistance, by a factor of 1.9 on average (15 too low).", "notes_on_the_results": {"doubts": ["In r²SCAN, PBEsol and RPBE the resistivity hadn't converged with the scattering's mesh."]}}, "Hall_coefficient_at_295_K_for_assumed_scattering_1e-10_m3_C": {"r²SCAN": {"equal_mean_free_paths": 0.361, "equal_relaxation_times": 6.85}, "PBEsol": {"equal_mean_free_paths": -0.244, "equal_relaxation_times": 4.92}, "LAK": {"equal_mean_free_paths": 0.784, "equal_relaxation_times": 8.57}, "HSE06": {"equal_mean_free_paths": 2.39, "equal_relaxation_times": 8.51}, "r²SCAN with spin–orbit coupling": {"equal_mean_free_paths": 3.13, "equal_relaxation_times": 0.929}}, "its_mean_for_equal_paths": {"sign": "The methods disagree on its sign.", "range_across_methods_1e-10_m3_C": 3.37, "as_percent_of_their_mean_size": 240.0, "equal_times_give_the_opposite_sign_in": ["PBEsol"]}, "from_that_mean": {"r²SCAN": {"sign": "as of holes", "Hall_density_1e22_per_cm3": 17.3, "Hall_density_per_atom": 3.21, "Hall_mobility_for_each_nm_of_path_cm2_V_s": 0.184}, "LAK": {"sign": "as of holes", "Hall_density_1e22_per_cm3": 7.96, "Hall_density_per_atom": 1.48, "Hall_mobility_for_each_nm_of_path_cm2_V_s": 0.352}, "HSE06": {"sign": "as of holes", "Hall_density_1e22_per_cm3": 2.61, "Hall_density_per_atom": 0.484, "Hall_mobility_for_each_nm_of_path_cm2_V_s": 1.09}, "r²SCAN with spin–orbit coupling": {"sign": "as of holes", "Hall_density_1e22_per_cm3": 2.0, "Hall_density_per_atom": 0.37, "Hall_mobility_for_each_nm_of_path_cm2_V_s": 1.09}}, "by_band_in_r²SCAN_for_equal_paths": {"about": "The bands near the Fermi level, upwards in energy, but for those with next to no part. Two that a screw axis sticks together on a face of the zone count as one.", "bands": [{"percent_of_the_conductivity": 54.1, "part_of_the_mean_Hall_coefficient_1e-10_m3_C": 5.72}, {"percent_of_the_conductivity": 43.7, "part_of_the_mean_Hall_coefficient_1e-10_m3_C": -4.79}, {"percent_of_the_conductivity": 2.2, "part_of_the_mean_Hall_coefficient_1e-10_m3_C": -0.574}]}, "magnetoresistance": {"about": "The rise of the resistivity in a field, in % and to no finer than 0.001, for equal paths. It depends only on the field times the path. A mean is over fields and currents along x, y and z. These values have no lab check.", "transverse_mean": {"r²SCAN": {"100 T nm": 5.6, "1000 T nm": 94.0}, "PBEsol": {"100 T nm": 5.8, "1000 T nm": 95.0}, "LAK": {"100 T nm": 5.7, "1000 T nm": 100.0}, "HSE06": {"100 T nm": 4.8, "1000 T nm": 93.0}, "r²SCAN with spin–orbit coupling": {"100 T nm": 4.8, "1000 T nm": 97.0}}, "longitudinal_mean": {"r²SCAN": {"100 T nm": 0.38, "1000 T nm": 2.3}, "PBEsol": {"100 T nm": 0.41, "1000 T nm": 2.5}, "LAK": {"100 T nm": 0.38, "1000 T nm": 2.2}, "HSE06": {"100 T nm": 0.38, "1000 T nm": 2.3}, "r²SCAN with spin–orbit coupling": {"100 T nm": 0.34, "1000 T nm": 2.4}}}, "Fermi_surface": {"r²SCAN": {"rho_lambda_1e-16_ohm_m2": 19.7, "mean_speed_1e5_m_s": 6.46, "ballistic_conductance_1e15_S_m2": {"(001)": 0.334, "(110)": 0.385, "(111)": 0.411}}, "PBEsol": {"rho_lambda_1e-16_ohm_m2": 18.7, "mean_speed_1e5_m_s": 5.99, "ballistic_conductance_1e15_S_m2": {"(001)": 0.351, "(110)": 0.405, "(111)": 0.432}}, "LAK": {"rho_lambda_1e-16_ohm_m2": 22.3, "mean_speed_1e5_m_s": 6.85, "ballistic_conductance_1e15_S_m2": {"(001)": 0.297, "(110)": 0.341, "(111)": 0.361}}, "HSE06": {"rho_lambda_1e-16_ohm_m2": 21.9, "mean_speed_1e5_m_s": 8.76, "ballistic_conductance_1e15_S_m2": {"(001)": 0.315, "(110)": 0.348, "(111)": 0.364}}, "r²SCAN with spin–orbit coupling": {"rho_lambda_1e-16_ohm_m2": 28.8, "mean_speed_1e5_m_s": 5.22, "ballistic_conductance_1e15_S_m2": {"(001)": 0.239, "(110)": 0.264, "(111)": 0.273}}}, "at_0_K": {"Hall_coefficient_1e-10_m3_C": {"r²SCAN": {"equal_mean_free_paths": 2.87, "equal_relaxation_times": 16.1}}, "largest_change_of_a_component_with_finer_meshes_and_sheets_in_r²SCAN": {"equal_mean_free_paths": {"1e-10_m3_C": 0.028, "percent_of_the_largest_component": 1.0}, "equal_relaxation_times": {"1e-10_m3_C": 0.001, "percent_of_the_largest_component": 0.0}}}, "copper_calculated_likewise": {"Hall_coefficient_at_295_K_1e-10_m3_C": {"with_the_phonons'_scattering": {"r²SCAN": -0.399, "PBEsol": -0.389, "RPBE": -0.477}, "equal_mean_free_paths": {"r²SCAN": -0.357, "PBEsol": -0.358, "LAK": -0.35, "HSE06": -0.375}, "equal_relaxation_times": {"r²SCAN": -0.452, "PBEsol": -0.453, "LAK": -0.444, "HSE06": -0.472}}, "transverse_magnetoresistance_at_100_T_nm_percent": {"r²SCAN": 0.027, "PBEsol": 0.027, "LAK": 0.027, "HSE06": 0.028}}, "structure_in_r²SCAN": {"conventional_cell": {"lengths_A": [3.3351, 3.3351, 3.3351], "angles_deg": [90.0, 90.0, 90.0]}, "primitive_vectors_A": [[3.3351, 0.0, 0.0], [0.0, 3.3351, 0.0], [0.0, 0.0, 3.3351]], "fractional_sites": [["Lu", 0.0, 0.0, 0.0], ["Ir", 0.5, 0.5, 0.5]]}, "notes_on_the_results": {"doubts": ["In r²SCAN its bands' parts of the mean Hall coefficient for equal paths nearly cancel, so unequal scattering could change even its sign."]}, "run_times": ["r²SCAN relaxation of the crystal, with a search for lower electronic states, in our DFT code (2 atoms): 51 s on 32 vCPUs (AMD EPYC 9755).", "r²SCAN Fermi sheets at 295 K, with their orbits in a magnetic field, in our DFT code, in which at least one calculation stopped for want of memory: 32 s on 16 vCPUs (Intel Xeon).", "r²SCAN Fermi sheets at 295 K, with their orbits in a magnetic field, in our DFT code (2 atoms): 73 s on 16 vCPUs (Intel Xeon).", "r²SCAN Fermi sheets at 0 K, with their orbits in a magnetic field, in our DFT code, 2 runs (2 atoms): 32 to 33 s each on 16 vCPUs (AMD EPYC, Intel Xeon).", "PBEsol Fermi sheets at 295 K, with their orbits in a magnetic field, in our DFT code, in which at least one calculation stopped for want of memory: 50 s on 16 vCPUs (Intel Xeon).", "PBEsol Fermi sheets at 295 K, with their orbits in a magnetic field, in our DFT code (2 atoms): 50 s on 16 vCPUs (Intel Xeon).", "LAK Fermi sheets at 295 K, with their orbits in a magnetic field, in our DFT code, in which at least one calculation stopped for want of memory: 17 s on 16 vCPUs (AMD EPYC).", "LAK Fermi sheets at 295 K, with their orbits in a magnetic field, in our DFT code (2 atoms): 46 s on 16 vCPUs (Intel Xeon).", "HSE06 Fermi sheets at 295 K, with their orbits in a magnetic field, in our DFT code, in which at least one calculation stopped for want of memory: 55 s on 16 vCPUs (Intel Xeon).", "HSE06 Fermi sheets at 295 K, with their orbits in a magnetic field, in our DFT code (2 atoms): 33 s on 16 vCPUs (Intel Xeon).", "r²SCAN with spin–orbit coupling Fermi sheets at 295 K, with their orbits in a magnetic field, in our DFT code, in which at least one calculation stopped for want of memory: 99 s on 16 vCPUs (Intel Xeon).", "r²SCAN with spin–orbit coupling Fermi sheets at 295 K, with their orbits in a magnetic field, in our DFT code (2 atoms): 31 s on 16 vCPUs (AMD EPYC).", "r²SCAN phonons and their Hall coefficient, in our DFT code (2 atoms): 918 s on 32 vCPUs (Intel Xeon).", "PBEsol relaxation of the crystal, with a search for lower electronic states, in our DFT code (2 atoms): 15 s on 32 vCPUs (AMD EPYC).", "PBEsol phonons and their Hall coefficient, in our DFT code (2 atoms): 326 s on 32 vCPUs (AMD EPYC).", "RPBE relaxation of the crystal, with a search for lower electronic states, in our DFT code (2 atoms): 57 s on 32 vCPUs (Intel Xeon).", "RPBE phonons and their Hall coefficient, in our DFT code (2 atoms): 560 s on 32 vCPUs (Intel Xeon).", "r²SCAN Fermi sheets at 295 K, for the sum over their triangles, in our DFT code, 2 runs (2 atoms): 629 to 842 s each on 16 vCPUs (AMD EPYC, Intel Xeon).", "PBEsol Fermi sheets at 295 K, for the sum over their triangles, in our DFT code, 2 runs (2 atoms): 802 to 1,221 s each on 16 vCPUs (Intel Xeon).", "LAK Fermi sheets at 295 K, for the sum over their triangles, in our DFT code, 2 runs (2 atoms): 492 to 564 s each on 16 vCPUs (AMD EPYC, Intel Xeon).", "HSE06 Fermi sheets at 295 K, for the sum over their triangles, in our DFT code (2 atoms): 188 s on 16 vCPUs (AMD EPYC).", "r²SCAN with spin–orbit coupling Fermi sheets at 295 K, for the sum over their triangles, in our DFT code (2 atoms): 471 s on 16 vCPUs (Intel Xeon)."]}